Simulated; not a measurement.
{"formula": "Sr6Ca7", "space_group": "R-3m", "property": "plasma frequency and Fermi velocity", "method": {"name": "r²SCAN", "program": "The DFT code and BoltzTraP2 26.3.1", "known_error": "In our tests on 28 metals, its plasma frequencies missed the measured ones by 13% in the median and were mostly too high, most of all in the magnets Fe and FeSn, at 1.7 and 2.6 times the measured."}, "notes": ["BoltzTraP2 interpolated the bands from 290 irreducible k-points. The sums over the Fermi surface are at 300 K, without spin–orbit coupling. The plasma frequency is Drude's, unscreened. All electrons are taken to have one mean free path λ, which isn't calculated. Correlations that make electrons heavier are left out.", "These are the figures of the magnetic order that is given, and can change much with that order."], "caution": "The crystal's structure or ground state is in some doubt; see the notes after the results.", "values": {"plasma_frequency_eV": 1.2, "rms_fermi_velocity_1e5_m_per_s": 2.27, "resistivity_times_mean_free_path_1e-16_ohm_m2": 85.9, "lowest_plasma_frequency_eV": 1.08, "highest_plasma_frequency_eV": 1.26, "resistivity_times_mean_free_path_along_best_axis_1e-16_ohm_m2": 81.6, "resistivity_times_mean_free_path_along_worst_axis_1e-16_ohm_m2": 96.0}, "structure": {"cell": {"a": 7.51, "c": 40.378}, "sites": [["Sr", "6c", 0, 0, 0.1676], ["Sr", "6c", 0, 0, 0.3498], ["Sr", "6c", 0, 0, 0.452], ["Ca", "3a", 0, 0, 0], ["Ca", "18h", 0.1662, 0.8338, 0.7431]], "relaxed_in": "r²SCAN", "starting_structure": "a calculated one from the Alexandria database"}, "ground_state": {"method": "r²SCAN", "program": "dft", "energy_above_hull_meV_per_atom": 7, "magnetic_order": "ferromagnetic", "kind_of_order_is_decided_in_this_method": false}, "notes_on_the_results": {"notes": ["The plasma frequency is 1.26 eV in the ab plane and 1.08 along c, with a root mean square of 1.20.", "The resistivity times λ is 81.6 × 10⁻¹⁶ Ω m² in the ab plane and 96.0 along c, with a harmonic mean of 85.9.", "The mean plasma frequency is 0.91 eV for the majority spin and 0.78 eV for the minority spin, which add in squares. In these sums the two spins have 0.30 and 0.25 states per eV and atom, with root-mean-square velocities of 2.34 and 2.18 × 10⁵ m/s. With one relaxation time, the current's spin polarisation is 16%, in favour of the majority spin.", "The remaining notes are on the crystal's structure and ground state.", "The magnetic order is undecided, since no other order was obtained on this structure. DFT often gives a metal weak moments that the real one lacks, so this one's may not be real.", "A distortion to a lower symmetry shifts atoms by up to 0.03 Å, which is averaged out in the structure that is given."]}, "run_times": {"this_property": ["r²SCAN single point with band energies, 7 runs (13 atoms, 196 k-points, spin-polarised): from 83 s (bands at 16 k-points) to 3.4 min (bands at 320 k-points) on 16 vCPUs (AMD EPYC), summing to 16 min.", "BoltzTraP2, band interpolation and Boltzmann transport, 4 runs (13 atoms, 22 bands): from 3 s (16 irreducible k-points) to 5 s (290 irreducible k-points) on 4 vCPUs (AMD EPYC), summing to 16 s.", "Together these used 4.4 vCPU-hours."]}}